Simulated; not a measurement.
{"formula": "AlP", "space_group": "F-43m", "property": "sound speeds, the Debye temperature, and rough estimates of the thermal conductivity", "method": {"name": "Christoffel's equation for sound, starting from the crystal as relaxed in AM05", "program": "VASP 6.6.1", "run_in": "AM05", "by_quantity": ["Debye temperature, longitudinal speed of sound, transverse speed of sound: AM05, from the elastic constants"], "in_general": "The elastic constants, from strained cells in the ground state's own method, give the speeds and the Debye temperature. Cahill's model gives the conductivity of a glass, and Slack's formula a rough one for the crystal, with no scattering calculated and the anharmonicity guessed from Poisson's ratio. In our test on 51 measured crystals, with r²SCAN's elastic constants, Slack's was typically off by a factor of 2.6, either way. The ground state's own program gives the stresses. Our own scripts fit the elastic constants to them, and apply the published formulas."}, "structure": {"cell": {"a": 5.479}, "sites": [["Al", "4a", 0, 0, 0], ["P", "4c", 0.25, 0.25, 0.25]], "relaxed_in": "AM05", "starting_structure": "a measured one from the Crystallography Open Database"}, "values": {"longitudinal_sound_speed_of_a_polycrystal_in_km/s": 7.92, "shear_sound_speed_of_a_polycrystal_in_km/s": 4.45, "Debye_mean_of_the_sound_speeds_in_km/s": 4.91, "highest_sound_speed_in_any_direction_in_km/s": 8.41, "lowest_sound_speed_in_any_direction_in_km/s": 3.66, "acoustic_impedance_of_a_polycrystal_in_MRayl": 18.5, "Debye_temperature_from_the_elastic_constants_in_K": 534, "least_lattice_thermal_conductivity_at_300_K_by_Cahill's_model_in_W/(m_K)": 1.02, "lattice_thermal_conductivity_at_300_K_by_Slack's_formula_in_W/(m_K)": 31.6}, "notes_on_the_results": {"notes": ["Sound, from the elastic constants by VASP's AM05: in a polycrystal 7.92 km/s lengthwise and 4.45 in shear, from a bulk modulus of 85.0 GPa, a shear modulus of 46.4 GPa and a density of 2.34 g/cm³. Its acoustic impedance is 18.5 MRayl.", "The three waves' speeds in km/s are 7.36, 5.07 and 5.07 along a. Over all directions they range from 3.66 to 8.41.", "Debye temperature: 534 K, from a mean speed of 4.91 km/s, which is over the single crystal's directions and weights the slowest waves most.", "Cahill's model gives 1.02 W/(m K) at 300 K for the conductivity that its lattice would have as a glass, which is roughly the least that it could have.", "Slack's formula gives 32 W/(m K) at 300 K, for 2 atoms in the primitive cell and a Grüneisen parameter of 1.60, which is only guessed from Poisson's ratio, 0.27. No scattering of phonons was calculated."]}, "run_times": {"this_calculation": ["The learned potential PET-OMat, finite-difference Hessian to precondition DFT's relaxation, 2 runs (2 atoms): 8 to 9 s each on 4 vCPUs (AMD EPYC).", "VASP, AM05 relaxation in a fixed cell for the elastic constants, 2 runs (2 atoms, 432 k-points, 2 steps): 13 to 20 s each on 16 vCPUs (AMD EPYC).", "Together these used 9.9 vCPU-minutes."]}}